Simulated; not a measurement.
{"formula": "RbTlB2Br8", "space_group": "R-3", "property": "band gap", "method": {"name": "HSE06, without phonons or spin–orbit coupling, but for the values that name the coupling", "program": "dft", "known_error": "In our tests on ten halides of Tl or Pb, HSE06 without spin–orbit coupling missed the measured gap by 0.3 eV on average, either way."}, "notes": ["HSE06's band edges were sought on its k-mesh, at points where the ground state's bands lie at or near their edges, and where its own levels pointed to a narrower gap. So a place that symmetry doesn't fix is usually taken from those bands, and is only rough.", "The change that spin–orbit coupling makes to the gap is from HSE06 made self-consistent with it.", "In our tests on five halides of Tl or Pb, HSE06's gap with the coupling was 0.4 to 1.0 eV narrower than the measured one.", "Coordinates of k are in the reciprocal axes of the conventional cell."], "values": {"band_gap_eV": 5.54, "gap_type": "indirect", "valence_top_at": "Γ", "conduction_bottom_at": "zone-boundary point k = (0, 0, 1.5)", "least_direct_gap_eV": 5.59, "least_direct_gap_at": "near k = (0, 0, 0.75)", "band_gap_with_spin_orbit_eV": 4.9, "least_direct_gap_with_spin_orbit_eV": 4.97}, "structure": {"cell": {"a": 6.733, "c": 27.868}, "sites": [["Rb", "3a", 0, 0, 0], ["Tl", "3b", 0, 0, 0.5], ["B", "6c", 0, 0, 0.2384], ["Br", "6c", 0, 0, 0.1665], ["Br", "18f", 0.0167, 0.4403, 0.9305]], "relaxed_in": "r²SCAN+rVV10", "starting_structure": "a calculated one from the Alexandria database"}, "ground_state": {"method": "r²SCAN+rVV10", "program": "dft", "energy_above_hull_meV_per_atom": 6, "band_gap_eV": 4.83, "band_gap_with_spin_orbit_eV": 4.19, "magnetic_order": "none"}, "run_times": {"this_property": ["HSE06 single point with band energies, 2 runs (12 atoms, 16 k-points): 11 s (bands at 6 k-points) and 14 s (bands at 2 k-points) on 16 vCPUs (AMD EPYC).", "HSE06+SOC single point with band energies (12 atoms, 16 k-points, bands at 2 k-points): 73 s on 16 vCPUs (AMD EPYC).", "Together these used 26 vCPU-minutes."]}}